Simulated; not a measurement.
{"formula": "MnFeTe4", "space_group": "P2/m", "property": "one free layer's structure and bands, and the energy to peel it off the crystal", "method": {"name": "r²SCAN+rVV10", "program": "dft", "known_error": "Layers with moments or a Hubbard U are all but untested against measurement, and in our tests of r²SCAN+rVV10 on others its exfoliation energies lay within the wide scatter of measurements for three crystals and 35% under the one measurement for a fourth, and of gapless layers only graphene has been compared, whose work function it put 0.3 eV too low."}, "notes": ["Energies are for each Å² that the layer has in the crystal.", "The layer's values leave out spin–orbit coupling.", "The free layer keeps the order of spins that it has within the crystal, and no other was tried.", "r²SCAN can give a metal moments that the real one lacks, so the layer's may be false, and so may the bands that it has with them.", "The shortest contact between the crystal's layers is Te–Te.", "The layer was relaxed with about 14 Å of vacuum between its images, keeping its symmetry, and wasn't tested for distortions or unstable vibrations. Its cell is converged to about 0.3% by its stress, with any steps made between relaxations in fixed cells.", "The space group and the ground state are the bulk crystal's, as are the sizes of the errors in the later notes, though their warnings about the method hold for the layer too.", "The remaining notes are on the crystal's structure and ground state.", "r²SCAN+rVV10 can give a metal moments that are too large, or that the real one lacks, and can choose the wrong order."], "structure": {"free_layer": {"layer_group_in_its_standard_setting": "p2/m11", "cell": {"a": 3.766, "b": 6.393, "gamma": 90.0}, "columns": ["element", "x", "y", "height_Å", "moment_within_its_sphere_μB"], "atoms": [["Mn", 0.0, 0.0, 0.0, 3.46], ["Fe", 0.5, 0.5, 0.0, 2.28], ["Te", 0.5, 0.8304, -1.579, -0.12], ["Te", 0.0, 0.3413, -1.535, -0.12], ["Te", 0.0, 0.6587, 1.535, -0.12], ["Te", 0.5, 0.1696, 1.579, -0.12]], "relaxed_in": "r²SCAN+rVV10"}, "bulk_crystal": {"cell": {"a": 5.813, "b": 3.948, "c": 6.649, "beta": 89.67}, "sites": [["Mn", "1a", 0, 0, 0], ["Fe", "1f", 0, 0.5, 0.5], ["Te", "2m", 0.2464, 0, 0.342], ["Te", "2n", 0.2582, 0.5, 0.8301]], "relaxed_in": "r²SCAN+rVV10", "starting_structure": "a calculated one from the Alexandria database"}}, "values": {"exfoliation_energy_meV_per_Å2": 25.6, "exfoliation_energy_meV_per_atom": 112, "layer_band_gap_eV": 0.0, "layer_states_at_fermi_level_per_eV_per_atom": 0.53, "layer_work_function_eV": 4.8, "layer_magnetic_order": "ferromagnetic", "layer_net_moment_μB_per_formula_unit": 5.07, "layer_thickness_between_outermost_nuclei_Å": 3.16, "layer_strain_when_freed_percent": {"least": -4.6, "greatest": -3.8}, "layer_spacing_in_the_crystal_Å": 5.81, "shortest_contact_between_layers_Å": 3.62}, "ground_state": {"method": "r²SCAN+rVV10", "program": "dft", "energy_above_hull_meV_per_atom": 48, "magnetic_order": "ferromagnetic"}, "run_times": {"this_property": ["r²SCAN+rVV10 single point, 11 runs (6 atoms, spin-polarised): from 13 s (135 k-points, cell with vacuum) to 2.4 min (1,512 k-points) on 16 vCPUs, summing to 14 min.", "r²SCAN+rVV10 relaxation in a fixed cell, 7 runs (6 atoms, 126 k-points, spin-polarised, cell with vacuum): from 15 s (3 steps) to 45 s (4 steps) on 16 vCPUs, summing to 3.1 min.", "r²SCAN+rVV10 single point with band energies (6 atoms, 135 k-points, bands at 168 k-points, spin-polarised, cell with vacuum): 26 s on 16 vCPUs (AMD EPYC).", "Together these used 4.7 vCPU-hours."]}}